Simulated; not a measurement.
{"subject": "Segregation of F as an interstitial to the coincidence interface of tetragonal MoSi2(110) with N-terminated TiN(111)", "series": ["Guests as interstitials at the coincidence interface of tetragonal MoSi2(110) with N-terminated TiN(111), in which the guest changes", "F as an interstitial at the interfaces of MoSi2 (C11b), in which the other material or the faces that meet changes"], "method": "Plane-wave PAW r²SCAN, at a cutoff of 570 eV, with no spin–orbit coupling, zero-point energy or entropy. The periodic cell has 141 sites and one guest for every 0.71 nm² of the interface, 9.0 Å from its images. Its size is fixed, and its second interface, whose atoms are held, is 14.2 Å away across the MoSi2. The learned potential PET-MAD proposed forms at the interface from 66 starts. r²SCAN relaxed 6 of those forms, mostly the likeliest to be lowest. The perfect crystal, in a cell of 81 sites, was searched likewise. The potential also started the guest on the host's sites, with that atom pushed into a hole or onto the face, and in further holes. Forms that DFT found lower from those are included. Throughout, the perfect crystal included, the guest is an added atom. It may prefer another sort of site, which isn't compared here. A guest beside a vacancy wasn't tried, and a large one may lie lower there. Nor was it tried on the sites of the TiN or inside that, where it may lie lower. Relaxations ran to 0.015 eV/Å, looser than the program's default, on 6 k-points with a Gaussian smearing of 0.25 eV. Each energy is a single point on 35 k-points, at a smearing of 0.15 eV, with a search for lower electronic states, extrapolated to no smearing. In those the program solves a few k-points and interpolates to the rest, which isn't its default, and the search's trials take a coarser mesh. The other cells' meshes are about as dense. The other methods are such single points on r²SCAN's lowest structures, scaled to their own volume of MoSi2: PBEsol (510 eV, lengths × 0.9978) and RPBE (510 eV, lengths × 1.0101). Neighbours are an element's atoms up to 1.25 times as far as its nearest. A segregation energy is a form's energy less that of the guest's lowest form in the perfect crystal, so a negative one means that the interface binds it. The perfect crystal's lowest form was also relaxed in r²SCAN in a cell of 432 sites. That changes its lowest energy by -0.17 eV in r²SCAN, -0.16 eV in PBEsol and -0.16 eV in RPBE, and the segregation energies count from there. Whether the guest would dissolve or precipitate isn't tested.", "known_errors": "In our tests on 6 cases at interfaces, twice the area moved the lowest segregation energy by 0.04 eV on average (8% of the mean size, and at most 0.11 eV), and the change in the work of separation by 0.07 eV on average (8% of the mean size, and at most 0.18 eV). Harder searches on other potentials found a form over 0.05 eV lower, in the bulk or at the interface, in none of 20 random cases, and on the faces in 4 of 20. None of those tests had a compound wire or SiO2. An added guest in a conducting compound has many forms. In MoSi2 and WSi2 a defect's energy can converge slowly with the cell's size. So a weak binding's sign may differ at a lower coverage. ", "lab_check": "Too few measurements could be compared to pass or fail our segregation energies at interfaces. Against the only one, a loosely measured enthalpy at Al's interface with Al₂O₃, r²SCAN bound the guest too weakly, by 57% of the measured size.", "clean_interface": {"method": "r²SCAN", "surface_cells_of_wire_and_partner": [4, 9], "angle_between_their_shortest_lattice_vectors_deg": 0.1, "wire_strain_percent": 0, "partner_principal_strains_percent": [0.9, 0.6], "wire_thickness_A": 14.2, "partner_thickness_A": 9.4, "wire_atoms_in_a_full_layer": 12, "wire_atoms_added_at_the_interface": 6, "wires_outer_layers": [{"atoms": 6, "spacing_from_the_partners_first_layer_A": 0.97}, {"atoms": 12, "spacing_from_the_partners_first_layer_A": 3.25}], "pairs_across_the_interface": {"Mo-N": {"shortest_A": 2.11, "within_2.7_A": {"pairs_per_nm2": 8.5, "mean_A": 2.15}}, "Mo-Ti": {"shortest_A": 2.66, "within_3.77_A": {"pairs_per_nm2": 8.5, "mean_A": 2.81}}, "Si-N": {"shortest_A": 1.81, "within_2.18_A": {"pairs_per_nm2": 16.9, "mean_A": 1.86}}, "Si-Ti": {"shortest_A": 2.41, "within_3.25_A": {"pairs_per_nm2": 14.1, "mean_A": 2.8}}}, "work_of_separation_J_m2": 3.15, "parted_face": "The faces keep the interface's own arrangement or number of atoms, so they aren't both perfect.", "work_of_adhesion_against_a_perfect_face_J_m2": 2.27, "work_of_parting_one_layer_within_the_wire_J_m2": 4.23, "found_by": "learned potentials' searches over translations and the number of the wire's formula units, with the lowest forms relaxed in r²SCAN. The orientation and termination were chosen, and the interface was kept sharp."}, "in_the_perfect_crystal": [{"form": "interstitial", "r²SCAN": {"nearest_site_of_the_clean_cell_A": 0.96, "guest_to_neighbours_A": {"Si": [1.57], "Mo": [1.97]}, "guest_Voronoi_volume_A3": 10.6, "largest_move_of_the_host_A": 0.62, "guest_Bader_charge_e": -0.98}}, {"form": "interstitial", "r²SCAN": {"nearest_site_of_the_clean_cell_A": 1.03, "guest_to_neighbours_A": {"Si": [1.68], "Mo": [2.13, 2.13]}, "guest_Voronoi_volume_A3": 10.2, "largest_move_of_the_host_A": 0.65, "guest_Bader_charge_e": -0.97, "above_the_lowest_eV": 0.08}}], "at_the_interface": [{"form": "interstitial, 0.7 Å from the plane", "such_places_per_nm2": 2.82, "r²SCAN": {"nearest_site_of_the_clean_cell_A": 1.48, "guest_to_neighbours_A": {"Si": [1.66]}, "guest_Voronoi_volume_A3": 14.0, "largest_move_of_the_host_A": 0.28, "guest_Bader_charge_e": -0.91, "segregation_energy_eV": -5.18}}, {"form": "interstitial, 0.6 Å from the plane", "such_places_per_nm2": 2.82, "r²SCAN": {"nearest_site_of_the_clean_cell_A": 1.62, "guest_to_neighbours_A": {"Si": [1.7], "Mo": [2.26]}, "guest_Voronoi_volume_A3": 13.6, "largest_move_of_the_host_A": 1.42, "guest_Bader_charge_e": -0.89, "segregation_energy_eV": -4.72}}, {"form": "interstitial, 0.3 Å from the plane", "such_places_per_nm2": 2.82, "r²SCAN": {"nearest_site_of_the_clean_cell_A": 1.74, "guest_to_neighbours_A": {"Si": [1.73, 1.81], "N": [2.23, 2.52, 2.6]}, "guest_Voronoi_volume_A3": 11.8, "largest_move_of_the_host_A": 0.55, "guest_Bader_charge_e": -0.99, "segregation_energy_eV": -4.38}}, {"form": "interstitial, 0.3 Å from the plane", "such_places_per_nm2": 1.41, "r²SCAN": {"nearest_site_of_the_clean_cell_A": 1.77, "guest_to_neighbours_A": {"Si": [1.64]}, "guest_Voronoi_volume_A3": 12.7, "largest_move_of_the_host_A": 0.59, "guest_Bader_charge_e": -0.94, "segregation_energy_eV": -4.29}}], "lowest_form": {"segregation_energy_eV": {"r²SCAN": -5.18, "PBEsol": -5.12, "RPBE": -4.98}, "agreement": "The methods agree on the sign. In r²SCAN, PBEsol and RPBE the interface binds the guest. They span 0.20 eV, or 4% of the largest."}, "cohesion": {"method": "The cell is parted between its two materials by 13 Å of vacuum, with a dipole correction, and relaxed. The change in the work of separation is the guest's energy on the faces less that in its lowest form at the interface (Rice and Wang's measure), so a positive one strengthens it and a negative one embrittles it. This is ideal brittle parting, with no plasticity, and it matters only as far as the guest gathers there. r²SCAN relaxed 7 forms on the faces, all but one from the potential. The two materials stay joined at the cell's second interface.", "lab_check": "This sort missed its lab check, of the sign of a guest's effect on adhesion. With the guest in the lowest form that counted on either face, r²SCAN (in some cases r²SCAN+rVV10) had the right sign in 12 of 13 cases where it lowers a measured adhesion, and in 6 of 11 where it raises one (3 of 11 before we found values on oxides' faces unsound, and stopped counting them). With the guest kept on the wire's face those were 9 of 13 and 9 of 11. Most of the measurements are loose, and a bare face can be far more reactive than a real one.", "doubts": ["Some of these results are doubtful; see the notes after them."], "with_the_guest_on_the_face_of_the_wire": {"form": "added, 1.0 Å beyond the outermost plane of the face of MoSi2", "r²SCAN": {"guest_to_neighbours_A": {"Mo": [2.09, 2.09]}, "largest_move_of_the_host_A": 2.96, "guest_Bader_charge_e": -0.7, "change_in_work_function_eV": 0.41, "segregation_energy_eV": -7.26}, "change_in_work_of_separation_eV_per_guest": {"r²SCAN": -2.08, "PBEsol": -2.3, "RPBE": -2.29}, "at_this_coverage": {"r²SCAN": {"J_m2": -0.47, "percent_of_the_clean_work": -14.9}}, "agreement": "The methods agree on the sign. In r²SCAN, PBEsol and RPBE it lowers the work of separation of the interface. They span 0.22 eV, or 10% of the largest."}, "with_the_guest_on_the_face_of_the_other_material": {"form": "added, on an atom of Ti that has come out through the N layer of the face of TiN", "r²SCAN": {"guest_to_neighbours_A": {"Ti": [1.76]}, "largest_move_of_the_host_A": 1.57, "guest_Bader_charge_e": -0.63, "change_in_work_function_eV": 0.15, "segregation_energy_eV": -6.2}, "change_in_work_of_separation_eV_per_guest": {"r²SCAN": -1.02, "PBEsol": -0.68, "RPBE": -1.4}, "at_this_coverage": {"r²SCAN": {"J_m2": -0.23, "percent_of_the_clean_work": -7.3}}, "agreement": "The methods agree on the sign. In r²SCAN, PBEsol and RPBE it lowers the work of this parting, which isn't the easiest. They span 0.72 eV, or 51% of the largest."}, "notes_on_the_results": {"doubts": ["The host's moves on the faces count from a stored cell, which moves by up to 1.1 Å with no guest.", "In r²SCAN, PBEsol and RPBE, on the faces, the cell without the guest is magnetic, and the guest can change its moments.", "So its faces are metastable, and the value of a guest that disturbs them is unsure by up to about 0.3 eV."]}}, "structure": {"about": "The lowest form at the interface, relaxed in r²SCAN, in Å, from the guest outwards. The interface is normal to z.", "cell": [[9.035, 0.0, 0.0], [4.496, 7.837, 0.0], [1.022, 0.592, 23.645]], "atoms": "F 0.00 0.00 0.00; Si 0.01 -0.94 -1.37; Mo -0.08 1.98 -1.32; N 0.44 1.61 1.95; N -1.05 -1.24 2.05; Si 2.29 0.62 -1.25; Si -0.86 2.43 1.02; Si -2.36 0.60 -1.43; N 2.10 -1.33 1.95; Mo 2.14 2.21 0.84; Si -2.33 -1.97 0.94; Ti -0.92 0.49 3.07; Mo -2.26 -1.98 -1.52; Mo 2.29 -2.10 -1.39; N -2.36 1.68 1.79; Mo 3.51 -0.23 0.83; Si -0.04 -3.35 -1.36; Ti 2.09 0.59 2.95; Si 2.14 -2.84 0.97; Ti 0.52 -1.98 3.08; Mo 1.10 -0.03 -3.55; Si -1.15 1.27 -3.59; Si -1.16 -1.33 -3.66; Si -2.29 3.21 -1.43; Si 2.20 3.36 -1.32; N 0.80 -3.84 1.79; N 0.60 -0.28 4.27; N -3.79 -1.19 1.89; Si 1.08 2.57 -3.57; N 3.84 1.57 1.93; Ti 0.68 3.28 3.14; Si 1.12 -2.66 -3.61; Ti -2.44 -2.05 3.35; Si -4.46 -0.79 -1.32; N -2.39 -3.63 1.90; N -2.41 -0.26 4.37; Mo -3.43 -0.03 -3.64; Ti -3.87 0.52 3.14; N -0.91 2.34 4.35; Si 3.35 1.27 -3.58; Mo 4.50 1.95 -1.35; Si 3.37 -1.35 -3.59; Ti -2.41 3.22 3.31; N 2.11 2.32 4.30; N -0.87 -2.91 4.38; Mo -1.15 -3.97 -3.63; N 3.61 -0.28 4.29; N 2.11 -2.89 4.35; Si -3.41 -2.65 -3.66; Ti 0.58 1.45 5.50; Ti 3.56 3.26 3.11; Ti -0.92 -1.16 5.58; Si 5.19 2.36 0.97; Si -4.51 -3.32 -1.42; Si -0.01 -0.67 -5.89; Ti 2.09 -1.16 5.51; Mo -0.03 1.92 -5.87; Ti -2.41 1.46 5.58; Si 2.21 0.62 -5.87; Si -2.31 0.62 -5.88; Ti -5.32 -1.98 3.11; Mo 2.22 -1.98 -5.87; N -3.94 -2.90 4.41; Mo -2.28 -1.99 -5.88; Ti 3.62 1.46 5.49; Si -0.04 -3.30 -5.88; Ti 0.60 -3.77 5.58; N -0.89 0.58 6.78; Ti -3.90 -1.16 5.58; N -5.55 -3.80 1.85; Si 2.23 3.24 -5.88; Si -2.30 3.24 -5.87; N 0.61 -2.01 6.78; N 2.09 0.58 6.76; N 5.12 2.33 4.35; Si 5.58 2.56 -3.61; Ti -2.40 -3.75 5.59; Si -4.54 -0.67 -5.89; N 0.60 3.18 6.76; N -2.41 -2.03 6.84; Mo 4.47 1.93 -5.88; Mo -5.67 -3.97 -3.64; N -3.93 0.59 6.77; N -2.42 3.19 6.80; Ti 0.60 -0.29 8.03; Si -4.56 -3.31 -5.88; Mo 1.10 -0.02 -8.15; N 3.60 3.18 6.77; Si -1.16 -1.33 -8.13; Si -1.15 1.29 -8.16; Ti -0.95 2.33 8.01; Ti -2.41 -0.27 8.08; Ti 2.09 2.31 7.98; Ti -5.39 -3.75 5.56; Si 1.07 2.57 -8.15; Ti -0.88 -2.91 8.08; Si 1.12 -2.62 -8.16; Ti 3.60 -0.29 7.98; Ti 2.11 -2.94 8.01; Mo -3.42 -0.03 -8.13; Si 3.35 1.29 -8.14; N -5.43 -2.01 6.77; Si 3.33 -1.33 -8.15; Mo -1.16 -3.94 -8.13; Si -3.40 -2.62 -8.13; N -0.82 -1.11 9.14; N 0.60 1.46 9.20; Ti -3.93 -2.92 8.09; N -2.41 1.44 9.05; N 2.12 -1.16 9.20; Ti 5.11 2.32 8.03; N 3.60 1.45 9.14; N -0.89 4.08 9.04; N -4.03 -1.10 9.06; N 2.09 3.93 9.06; Si 5.57 2.57 -8.14; Si -0.01 -0.65 -10.46; Mo -0.04 1.93 -10.43; Mo -5.68 -3.94 -8.13; Si -2.30 0.63 -10.40; Si 2.18 0.62 -10.51; Mo -2.27 -1.96 -10.35; Mo 2.22 -1.97 -10.42; Si -0.25 -0.78 10.87; Si -0.04 -3.28 -10.40; Mo 2.13 0.59 10.68; Si -0.12 1.87 10.86; Si -2.28 3.26 -10.35; Si 2.23 3.23 -10.40; N 5.10 4.08 9.05; Si 2.11 -1.99 10.86; Mo -2.40 0.66 11.08; Si -4.56 -0.64 -10.40; Mo 4.46 1.93 -10.35; Si 2.13 3.38 10.79; Mo -0.07 -3.37 11.08; Si -4.49 -0.80 10.79; Si -2.44 -2.05 11.30; Si -4.57 -3.30 -10.31; Si 4.31 1.86 10.84; Mo -4.70 -3.36 11.09; Si 6.65 3.21 11.23"}, "run_times": ["relaxations with the learned potential PET-MAD, which propose the guest's sites, 4 runs (81 to 141 atoms): 161 to 591 s each on 16 vCPUs (AMD EPYC, Intel Xeon).", "r²SCAN relaxation, 36 runs (81 to 142 atoms): 83 to 716 s each on 8 vCPUs (AMD EPYC, Intel Xeon).", "r²SCAN single point, with a search for lower electronic states, in the DFT code, 5 runs (81 to 82 atoms): 350 to 1,269 s each on 8 vCPUs (AMD EPYC, Intel Xeon).", "PBEsol stresses of the perfect crystal, for its lattice, in the DFT code (3 atoms): 20 s on 16 vCPUs (AMD EPYC).", "PBEsol single point, with a search for lower electronic states, in the DFT code, 4 runs (81 to 82 atoms): 134 to 253 s each on 8 vCPUs (AMD EPYC).", "RPBE stresses of the perfect crystal, for its lattice, in the DFT code (3 atoms): 19 s on 16 vCPUs (AMD EPYC).", "RPBE single point, with a search for lower electronic states, in the DFT code, 4 runs (81 to 82 atoms): 151 to 245 s each on 8 vCPUs (AMD EPYC).", "r²SCAN single point, with a search for lower electronic states, in the DFT code, 6 runs (141 to 142 atoms): 39 to 67 s each on one H200.", "PBEsol single point, with a search for lower electronic states, in the DFT code, 3 runs (141 to 142 atoms): 21 to 31 s each on one H200.", "RPBE single point, with a search for lower electronic states, in the DFT code, 3 runs (141 to 142 atoms): 21 to 29 s each on one H200.", "r²SCAN relaxation (141 atoms): 34 s on one H200.", "r²SCAN relaxation, 8 runs (141 to 142 atoms): 769 to 3,941 s each on 16 vCPUs (AMD EPYC, Intel Xeon).", "r²SCAN relaxation, 5 runs (141 to 433 atoms): 31 to 44 s each on one H100.", "r²SCAN single point, with a search for lower electronic states, in the DFT code, 4 runs (142 to 433 atoms): 51 to 85 s each on one H100.", "r²SCAN single point, with a search for lower electronic states, in the DFT code (142 atoms): 1,218 s on 32 vCPUs (AMD EPYC 9755).", "PBEsol single point, with a search for lower electronic states, in the DFT code, 3 runs (142 to 433 atoms): 28 to 46 s each on one H100.", "RPBE single point, with a search for lower electronic states, in the DFT code, 4 runs (142 to 433 atoms): 26 to 42 s each on one H100.", "PBEsol single point, with a search for lower electronic states, in the DFT code, 2 runs (142 atoms): 383 to 924 s each on 32 vCPUs (AMD EPYC 9755, Intel Xeon).", "RPBE single point, with a search for lower electronic states, in the DFT code (142 atoms): 767 s on 32 vCPUs (AMD EPYC 9755).", "rev-vdW-DF2 stresses of the perfect crystal, for its lattice, in the DFT code (3 atoms): 36 s on 16 vCPUs (Intel Xeon).", "rev-vdW-DF2 single point, with a search for lower electronic states, in the DFT code, 2 runs (81 to 82 atoms): 183 to 249 s each on 8 vCPUs (AMD EPYC, Intel Xeon).", "rev-vdW-DF2 single point, with a search for lower electronic states, in the DFT code, 2 runs (432 to 433 atoms): 29 to 45 s each on one H100."]}